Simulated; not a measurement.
{"formula": "Sr8Sb5Te", "space_group": "I-4", "property": "plasma frequency and Fermi velocity", "method": {"name": "r²SCAN+rVV10", "program": "The DFT code and BoltzTraP2 26.3.1", "known_error": "In our tests on 28 metals, its plasma frequencies missed the measured ones by 13% in the median and were mostly too high, most of all in the magnets Fe and FeSn, at 1.7 and 2.6 times the measured."}, "notes": ["BoltzTraP2 interpolated the bands from 75 irreducible k-points. The sums over the Fermi surface are at 300 K, without spin–orbit coupling. The plasma frequency is Drude's, unscreened. All electrons are taken to have one mean free path λ, which isn't calculated. Correlations that make electrons heavier are left out."], "structure": {"cell": {"a": 9.94, "c": 9.949}, "sites": [["Sr", "8g", 0.0721, 0.1752, 0.3019], ["Sr", "8g", 0.0741, 0.3212, 0.9431], ["Sb", "2a", 0, 0, 0], ["Sb", "8g", 0.1273, 0.2506, 0.6223], ["Te", "2c", 0, 0.5, 0.25]], "relaxed_in": "r²SCAN+rVV10", "starting_structure": "a calculated one from the Alexandria database"}, "values": {"plasma_frequency_eV": 1.44, "rms_fermi_velocity_1e5_m_per_s": 2.3, "resistivity_times_mean_free_path_1e-16_ohm_m2": 59.6, "lowest_plasma_frequency_eV": 1.43, "highest_plasma_frequency_eV": 1.45, "resistivity_times_mean_free_path_along_best_axis_1e-16_ohm_m2": 59.4, "resistivity_times_mean_free_path_along_worst_axis_1e-16_ohm_m2": 59.8}, "ground_state": {"method": "r²SCAN+rVV10", "program": "dft", "energy_above_hull_meV_per_atom": 0, "magnetic_order": "none"}, "notes_on_the_results": {"notes": ["The plasma frequency is 1.43 eV in the ab plane and 1.45 along c, with a root mean square of 1.44. On their own k-mesh, these sums have 0.53 states per eV and atom at the Fermi level.", "The resistivity times λ is 59.4 × 10⁻¹⁶ Ω m² in the ab plane and 59.8 along c, with a harmonic mean of 59.6.", "The remaining notes are on the crystal's structure and ground state.", "The ground state's Fermi level lies about 0.4 eV below a gap of about 1.6 eV, with 1 hole between them for every 14 atoms.", "Spin–orbit coupling takes the ground state's density of states at the Fermi level from 0.53 to 0.40 per eV per atom."]}, "run_times": {"this_property": ["r²SCAN+rVV10 single point with band energies, 3 runs (14 atoms, 96 k-points): from 15 s (bands at 32 k-points) to 85 s (bands at 320 k-points) on 16 vCPUs (AMD EPYC), summing to 2.0 min.", "BoltzTraP2, band interpolation and Boltzmann transport, 2 runs (14 atoms, 5 bands): 3 s (32 irreducible k-points) and 3 s (75 irreducible k-points) on 4 vCPUs (AMD EPYC).", "Together these used 33 vCPU-minutes."]}}